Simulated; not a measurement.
{"formula": "AgGaO2", "space_group": "R-3m", "property": "thermal expansion", "method": {"name": "the quasi-harmonic approximation to first order (Grüneisen's relation), by finite displacements in r²SCAN", "program": "The DFT code for the forces and stresses, with our own scripts for the phonons and their sums", "known_error": "In our test of r²SCAN on 31 insulators without moments, mostly simple and all bonded in three dimensions, the mean coefficient near 300 K was typically 9% from the measured one, and nine in ten were within 20%, while the seven whose axes were compared, all uniaxial, were typically 1 × 10⁻⁶/K off along an axis and 4 at worst, which a crystal that expands more may exceed."}, "notes": ["The phonons are frozen waves at 9 special wavevectors, in supercells of up to 16 atoms, with the crystal pulled and pushed by up to 0.8%.", "The modes and the stiffness are kept as at 0 K, so above 300 K a real crystal's coefficient usually rises further than these do.", "The full quasi-harmonic approximation, which lets the crystal soften as it swells and here, as a simplification, takes each frequency as a straight line in the strain, tends to overshoot in insulators.", "The listed modes are at the volume of 0 K, and their Grüneisen parameters are for pressure from all sides. A single mode's is less sure than a group's, above all at a low frequency.", "Left out are defects, melting and other changes of phase, and any anharmonicity beyond the modes' shift with strain.", "A mean coefficient is over the directions, and at one temperature unless a range is named. The bulk moduli are Reuss's bound. Those at 0 and 300 K are the static lattice's at those temperatures' volumes, so they have only the softening that comes from swelling. The modes are grouped by frequency, and their Grüneisen parameters are weighted by heat capacity. Those, the thermal pressures and any compliances are at the volume of 0 K with zero-point motion, and the mean coefficient is the thermal pressure over three times the modulus there.", "Wavevectors q are in the reciprocal axes of the conventional cell.", "The remaining notes are on the crystal's structure and ground state.", "r²SCAN puts Cu's and Ag's filled d levels too high, so such a compound's gap is typically 0.8 to 1.5 eV too narrow, and can close."], "values": {"mean_linear_expansion_at_300_K_1e-6_per_K": 8.0, "expansion_by_axis_at_300_K_1e-6_per_K": {"a": 10.0, "b": 10.0, "c": 4.1}, "thermal_pressure_by_axis_at_300_K_MPa_per_K": {"a": 3.8, "b": 3.8, "c": 3.3}, "compliances_at_0_K_per_TPa": {"S11 + S12": 3.14, "S13": -0.55, "S33": 2.49}, "mean_linear_expansion_by_temperature_1e-6_per_K": {"100 K": 3.3, "200 K": 6.4, "300 K": 8.0, "400 K": 8.8, "500 K": 9.2, "700 K": 9.7, "1000 K": 9.9, "1300 K": 10.0}, "mean_linear_expansion_from_300_to_1000_K_1e-6_per_K": 9.4, "fully_quasi_harmonic_expansion_at_300_K_1e-6_per_K": 8.3, "mean_gruneisen_parameter_at_300_K": 1.33, "mean_frequency_by_half_of_the_modes_cm-1": {"lower": 159, "upper": 483}, "gruneisen_parameter_by_half_of_the_modes": {"lower": 1.2, "upper": 1.5}, "part_of_mean_expansion_by_half_of_the_modes_1e-6_per_K": {"lower": 4.3, "upper": 3.7}, "thermal_pressure_at_300_K_MPa_per_K": 3.7, "zero_point_swelling_percent_of_volume": 0.73, "volume_at_300_K_Å3_per_atom": 12.1, "density_at_300_K_g_per_cm3": 7.19, "static_bulk_modulus_GPa": 157, "bulk_modulus_at_0_K_GPa": 152, "bulk_modulus_at_300_K_GPa": 150, "heat_capacity_at_constant_pressure_at_300_K_J_per_K_mol_atoms": 20.1, "specific_heat_at_300_K_J_per_g_K": 0.383, "calculated_wavevectors": [{"at": "q = (0, 0, 3/4)", "percent_of_zone": 6.2, "modes_as_cm-1_and_gruneisen_parameter": [[19, -4.7], [19, -4.7], [72, -1.1], [72, -1.1], [103, 1.5], [263, 1.45], [353, 1.88], [353, 1.88], [365, 1.35], [365, 1.35], [658, 1.27], [687, 1.28]]}, {"at": "q = (1/4, 0, 1/4)", "percent_of_zone": 6.2, "modes_as_cm-1_and_gruneisen_parameter": [[66, 1.1], [74, 0.2], [100, 2.1], [141, 0.8], [231, 1.57], [250, 1.11], [343, 1.69], [413, 1.47], [413, 1.78], [504, 1.42], [564, 1.3], [637, 1.2]]}, {"at": "q = (0, 1/4, 1/2)", "percent_of_zone": 12.5, "modes_as_cm-1_and_gruneisen_parameter": [[69, 0.7], [81, 0.8], [103, 1.8], [139, 0.9], [217, 1.55], [257, 1.17], [333, 1.75], [413, 1.86], [419, 1.44], [507, 1.32], [555, 1.3], [643, 1.22]]}, {"at": "q = (0, 1/4, 5/4)", "percent_of_zone": 6.2, "modes_as_cm-1_and_gruneisen_parameter": [[72, 0.5], [96, 2.1], [134, 0.9], [151, 1.2], [190, 1.49], [248, 1.29], [333, 1.82], [406, 1.89], [420, 1.41], [485, 1.41], [556, 1.17], [661, 1.25]]}, {"at": "q = (1/4, 0, 1)", "percent_of_zone": 12.5, "modes_as_cm-1_and_gruneisen_parameter": [[69, 0.9], [96, 2.1], [132, 1.2], [136, 0.8], [217, 1.16], [238, 1.5], [342, 1.76], [406, 1.81], [414, 1.43], [481, 1.47], [564, 1.19], [656, 1.24]]}, {"at": "q = (0, 1/2, 1/4)", "percent_of_zone": 18.8, "modes_as_cm-1_and_gruneisen_parameter": [[82, 1.3], [124, 2.6], [145, 1.0], [175, 1.25], [184, 0.87], [337, 1.83], [343, 1.3], [447, 1.39], [453, 1.75], [467, 1.68], [587, 1.12], [613, 1.28]]}, {"at": "q = (1/4, 1/4, 3/4)", "percent_of_zone": 12.5, "modes_as_cm-1_and_gruneisen_parameter": [[94, 1.9], [113, 2.4], [136, 1.1], [178, 1.27], [236, 1.12], [302, 1.46], [395, 1.78], [412, 1.65], [436, 1.73], [521, 1.25], [567, 1.24], [614, 1.25]]}, {"at": "q = (1/4, 1/4, 0)", "percent_of_zone": 12.5, "modes_as_cm-1_and_gruneisen_parameter": [[93, 1.9], [117, 2.6], [121, 0.8], [183, 1.33], [238, 1.15], [300, 1.44], [405, 1.71], [414, 1.47], [437, 1.9], [518, 1.27], [582, 1.32], [597, 1.17]]}, {"at": "q = (1/4, 1/4, 3/2)", "percent_of_zone": 12.5, "modes_as_cm-1_and_gruneisen_parameter": [[95, 1.9], [113, 2.5], [155, 1.3], [164, 1.1], [234, 1.1], [305, 1.47], [383, 1.87], [422, 1.91], [424, 1.47], [520, 1.22], [562, 1.21], [624, 1.27]]}]}, "measured": ["Measured: bulk modulus 169 GPa (3-layer polytype, powder, synchrotron XRD to 9.7 GPa).", "Measured: bulk modulus 172 GPa (delafossite, powder, high-pressure X-ray diffraction).", "Measured on GaAgO2 (Pna21): volume 13.59 Å³/atom (293 K, diffraction)."], "structure": {"cell": {"a": 2.984, "c": 18.626}, "sites": [["Ag", "3a", 0, 0, 0], ["Ga", "3b", 0, 0, 0.5], ["O", "6c", 0, 0, 0.1128]], "relaxed_in": "r²SCAN", "starting_structure": "a calculated one from the Open Quantum Materials Database"}, "ground_state": {"method": "r²SCAN", "program": "dft", "energy_above_hull_meV_per_atom": 0, "magnetic_order": "none"}, "notes_on_the_results": {"notes": ["As a check, a set that samples the zone more coarsely (2 special wavevectors, in supercells of up to 16 atoms) gives a mean coefficient of 8.5 × 10⁻⁶/K and a mean Grüneisen parameter of 1.42. Along an axis the two sets' coefficients differ by up to 0.7 × 10⁻⁶/K. Both sets were chosen by the learned potentials PET-OMAD and PET-MAD, which give 9.1 and 9.5 × 10⁻⁶/K for the mean coefficient, on structures that the potentials relaxed and DFT didn't.", "In the coarser set of wavevectors, the Grüneisen parameters of the groups of modes differ by up to 0.14, and their mean frequencies by up to 1%.", "Modes with a negative Grüneisen parameter cancel 5% of what the rest adds to the mean coefficient. In the coarser set that share is 0%.", "In DFT the crystal has no imaginary mode at the wavevectors that were calculated for these numbers, near the volume that zero-point motion gives it. It is stable throughout the zone in the learned potentials PET-OMAD, PET-MAD and PET-OMat, on structures that the potentials relaxed and DFT didn't.", "A separate calculation of its harmonic spectrum, by frozen waves, found no imaginary mode at its own wavevectors."]}, "run_times": {"this_property": ["The learned potential PET-OMAD, relaxation, and quasi-harmonic phonons in supercells (4-atom unit cell): 73 s on 4 vCPUs (AMD EPYC).", "The learned potential PET-MAD, relaxation, and quasi-harmonic phonons in supercells (4-atom unit cell): 77 s on 4 vCPUs (AMD EPYC).", "The learned potential PET-OMat, relaxation, and quasi-harmonic phonons in supercells (4-atom unit cell): 70 s on 4 vCPUs (AMD EPYC).", "r²SCAN single point, 12 runs (4 atoms, 512 k-points): 5 to 8 s each on 4 vCPUs (AMD EPYC), summing to 70 s.", "r²SCAN single point, 144 runs (16 atoms): from 10 s (120 k-points) to 21 s (144 k-points) on 16 vCPUs (AMD EPYC), summing to 32 min.", "Together these used 9.0 vCPU-hours."]}}